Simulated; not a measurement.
{"formula": "CsBF4", "space_group": "Pnma", "property": "effective masses", "method": {"name": "r²SCAN without spin–orbit coupling or phonons, as the bare bands' conductivity masses, averaged over each edge's carriers at 300 K", "program": "The DFT code and BoltzTraP2 26.3.1", "known_error": "We have no test on bands as narrow as its holes', whose masses depend strongly on the functional, and whose real carriers often hop as small polarons, while in our tests the electrons' masses of 12 semiconductors were 8% off HSE06's."}, "notes": ["A carrier's mass is the harmonic mean over directions.", "The distance to the next band is the least at one k-point, among the states within 0.1 eV of the edge.", "A density-of-states mass gives the effective density of states at 300 K, and can lie under the conductivity mass where a band isn't parabolic.", "Coordinates of k are in the reciprocal axes of the conventional cell.", "The remaining notes are on the crystal's structure and ground state.", "The gap of a halide in r²SCAN is typically 25 to 35% too narrow, by our tests."], "caution": "Some of these results are doubtful; see the notes after them.", "structure": {"cell": {"a": 9.73, "b": 5.702, "c": 7.653}, "sites": [["Cs", "4c", 0.1967, 0.25, 0.1559], ["B", "4c", 0.0406, 0.25, 0.7047], ["F", "4c", 0.1237, 0.25, 0.556], ["F", "4c", 0.4013, 0.25, 0.8405], ["F", "8d", 0.0693, 0.0494, 0.806]], "relaxed_in": "r²SCAN", "starting_structure": "a measured one from the Crystallography Open Database"}, "values": {"electron_mass_mₑ": 0.56, "electron_masses_by_direction_mₑ": {"along b": 0.53, "along c": 0.56, "along a": 0.58}, "electron_density_of_states_mass_mₑ": 0.55, "effective_density_of_conduction_states_at_300_K_per_cm3": 1e+19, "conduction_bottom_at": "Γ", "distance_to_the_next_conduction_band_eV": 1.1, "hole_mass_mₑ": 30, "hole_masses_by_direction_mₑ": {"along b": 22, "along c": 34, "along a": 42}, "hole_density_of_states_mass_mₑ": 26, "effective_density_of_valence_states_at_300_K_per_cm3": 3.4e+21, "valence_top_at": "near k = (0, 0.33, 0)", "distance_to_the_next_valence_band_eV": 0.0}, "ground_state": {"method": "r²SCAN", "program": "dft", "energy_above_hull_meV_per_atom": 0, "magnetic_order": "none"}, "notes_on_the_results": {"notes": ["A check of the slopes at some points suggests that the interpolation makes the holes about 10% too heavy.", "The remaining notes are on the crystal's structure and ground state.", "Learned potentials relaxed some other structures of this formula and put them higher, and DFT didn't calculate them, so one may still be lower."]}, "run_times": {"this_property": ["r²SCAN single point with band energies, 5 runs (24 atoms, 24 k-points): from 10 s (bands at 30 k-points) to 24 s (bands at 320 k-points) on 16 vCPUs (AMD EPYC), summing to 92 s.", "r²SCAN single point with band energies (24 atoms, 24 k-points, bands at 1 k-point): 11 s on 4 vCPUs (AMD EPYC).", "BoltzTraP2, band interpolation and Boltzmann transport (24 atoms, 13 bands, 226 irreducible k-points): 4 s on 4 vCPUs (AMD EPYC).", "Together these used 26 vCPU-minutes."]}}